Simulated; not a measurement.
{"formula": "Ti5TaFe6", "space_group": "Cmmm", "property": "magnetocrystalline anisotropy and orbital moments", "method": {"name": "r²SCAN with spin–orbit coupling, in the projected form, by second variation, summed by tetrahedra, without the spins' canting", "program": "dft", "known_error": "On 20 ferromagnetic metals in our tests, given their measured structures and orders, it had the measured easy direction for 16 and the anisotropy constant within a factor of two for 10, but another order can reverse its sign. r²SCAN has no unique form for spins that can tilt. On 60 random magnets with small cells, in the DFT code but with smearing, older PAW data and coarser k-meshes, the spin–orbit part in its multicollinear form, which we trust less, differed from the projected form's by a median of 21%, and had the other sign for 6."}, "notes": ["With so heavy an element, second variation can be a third off a self-consistent result.", "The anisotropy is for 0 K, and includes the dipolar energy. We haven't tested the orbital moments against measurements.", "The remaining notes are on the crystal's structure and ground state.", "r²SCAN puts the magnetic metals Cr, Fe and Co too low in energy beside many of their compounds, so one that has been made can seem unstable, most of all where that element is among its competing phases.", "r²SCAN can give a metal moments that are too large, or that the real one lacks, and can choose the wrong order."], "caution": "Some of these results are doubtful; see the notes after them.", "structure": {"cell": {"a": 4.207, "b": 12.616, "c": 5.948}, "sites": [["Ti", "2a", 0, 0, 0], ["Ti", "4i", 0, 0.3331, 0], ["Ti", "4j", 0, 0.3316, 0.5], ["Ta", "2d", 0, 0, 0.5], ["Fe", "4l", 0, 0.5, 0.2494], ["Fe", "8n", 0, 0.1667, 0.2493]], "relaxed_in": "r²SCAN", "starting_structure": "a calculated one from the Alexandria database"}, "values": {"anisotropy_constant_MJ_per_m3": 0.045, "anisotropy_energy_meV_per_magnetic_atom": 0.004, "easy_axis": "c", "hard_axis": "a", "direction_is_clear_of_the_k_point_error": false, "spin_magnetisation_T": 0.09, "orbital_moments_μB": {"spins along c": {"Ti1": -0.012, "Ti2": -0.011, "Ti3": -0.024, "Ta": -0.011, "Fe1": 0.018, "Fe2": 0.018}, "spins along b": {"Ti1": -0.024, "Ti2": -0.011, "Ti3": -0.019, "Ta": -0.01, "Fe1": 0.021, "Fe2": 0.017}}}, "ground_state": {"method": "r²SCAN", "program": "dft", "energy_above_hull_meV_per_atom": 20, "magnetic_order": "ferrimagnetic", "kind_of_order_is_decided_in_this_method": false}, "notes_on_the_results": {"notes": ["In the calculated order, spins are opposed in all of the Fe2–Ti3 pairs at 2.56 Å and in all of the Fe2–Ti2 pairs at 2.57 Å. An element's sites are numbered as they come in the structure. The real crystal's pattern can be another.", "Spin–orbit coupling is added to the collinear state by second variation. In r²SCAN the spin moments within atomic spheres are Ti1 −0.56, Ti2 −0.57, Ti3 −0.56, Ta −0.33, Fe1 1.06, Fe2 1.06 μB. The magnetic atoms are taken to be those of Ti1, Ti2, Ti3, Fe1 and Fe2.", "The easiest direction comes out as c. Spins along b cost 0.0040 meV per magnetic atom more, and along a, the hardest, 0.0204. The barrier between the first two is K = 0.045 MJ/m³, to within about 0.046 from the k-points and how they are summed. K is too near its error, so which direction is easier isn't settled.", "In meV per magnetic atom, the energy along b less that along c is made of +0.0079 from spin–orbit coupling in second variation with smearing, −0.0039 from removing the smearing and +0.0000 from the dipolar fields between the atoms (without a sample's shape). Half the change in each element's spin–orbit energy is Ti −0.0020, Ta +0.0089, Fe −0.0007. That splits what two elements cause together equally between them, and would add up to the first part if second order were exact.", "Orbital moments are means over a site's atoms, projected on orthogonalised (Löwdin) atomic orbitals, in second variation, and positive where parallel to the atom's spin.", "The anisotropy field 2|K|/M would be 1.23 T and the hardness 2.61, but no field, magnetic hardness or energy product is given as a value, since K's sign isn't settled.", "The dipolar part is summed over the spin density of the run without spin–orbit coupling. It leaves out each atom's field on itself, taking an atom to be all the points that lie nearest to it.", "In its projected form, r²SCAN sees the spin density only along the direction that is being tested, so a tilt of the spins away from that direction has no exchange field. Symmetry lets the spins cant when they lie along some of these directions. The projected form leaves out the energy of that canting, which can exceed the whole anisotropy, and reverse its sign.", "The finest k-mesh has 8,100 points. The directions' energies are summed on it by tetrahedra, which have no smearing but converge more slowly with the k-mesh. The density, the spin and orbital moments and the elements' shares have a Gaussian smearing of 0.1 eV. The PAW data and the cutoff, of 561 eV, are the defaults of the DFT code.", "The remaining notes are on the crystal's structure and ground state.", "The magnetic order is undecided, since the lowest states are too close to rank with confidence."]}, "run_times": {"this_property": ["r²SCAN single point (12 atoms, 300 k-points, spin-polarised): 24 s on 8 vCPUs (Intel Xeon).", "NumPy and SciPy, dipolar sum over the spin density: 4 s on 8 vCPUs (Intel Xeon).", "r²SCAN single point with force-theorem magnetic anisotropy, continued from the converged state, 2 runs (12 atoms, 300 k-points, spin-polarised): 3.6 min (2,400-point k-mesh for the non-self-consistent bands) and 8.6 min (8,100-point k-mesh for the non-self-consistent bands) on 8 vCPUs (Intel Xeon).", "Together these used 1.7 vCPU-hours."]}}